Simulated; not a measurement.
{"film": "amorphous In–Ga–Zn oxide (In:Ga:Zn = 1:1:2)", "defect": "one added H", "method": "Plane-wave PAW DFT in VASP 6.6.1, with the potentials In_d, Ga_d_GW, Zn, O and H, at 450 eV, in a periodic amorphous cell of about 72 metal atoms, made self-consistent at the one k-point (¼, ¼, ¼). Each run begins with a rough one in PBEsol, which in a charged cell gives a BRMIX warning, as it starts from neutral atoms. Every run is a single point at a structure that r²SCAN relaxed in our DFT code, in a cell that a learned potential had quenched. A defect's structure is a minimum from a search about one site. It needn't be the lowest there, nor its charge the stable one. The cell has one defect for about 100 O, and a uniform background cancels any charge. Its O are matched to the perfect film's by the least movement, which also names any vacant site, and a distance from the defect is from the nearest of that site and its H. r²SCAN and LAK are meta-GGAs, and HSE06 is a screened hybrid. A hyperfine coupling, as ESR or ENDOR sees it, is between the cell's one unpaired electron and a nucleus, with the atoms at rest, scalar relativity and no spin–orbit coupling. It has an isotropic (Fermi contact) part and a dipolar one, and its principal values include both. The core's polarisation is included for O, and left out for the metals. The nuclear g-factors are 5.586 for ¹H, −0.758 for ¹⁷O, 1.231 for ¹¹⁵In, 1.344 for ⁶⁹Ga and 0.350 for ⁶⁷Zn, from PySCF's table. An atom's spin is that within its own sphere, so the atoms' spins add up to less than one, and H's small sphere holds only about 37% of a neutral H atom's. The spread is the share of the atoms over which the spin lies, by the participation ratio of their spins' sizes. The pattern's standard deviation is that in field of all the ESR lines together, resolved splittings included, from the couplings of all the cell's In, Ga and H, taken as those isotopes, over all directions, at a g of 2 and in a much greater field. It isn't one line's width, and where one nucleus gives most of it, ESR may see separate lines. In, Ga and Zn count as bonded to O within 2.65, 2.35 and 2.5 Å, and to H within 2.45, 2.2 and 2.25, and H to O within 1.3.", "film's_making": "The film is modelled by 8 cubic, periodic and stoichiometric cells of 162 atoms, with no surface and no hydrogen of their own. A learned potential cooled each from a melt, at 30 K/ps from 1,900 to 700 K, at no pressure. Most compositions were cooled more slowly, but those like this one then tend to crystallise. r²SCAN relaxed the cells to zero pressure, though a cube keeps a shear stress of about 1 GPa, and aged them: it put a vacancy (neutral, and +2) or a proton at each O, or a hydride beside each metal atom, relaxed, undid that and relaxed again, and kept any form that was over 0.04 eV lower with no O–O or metal–metal bond. A wider search can still find lower ones. A sputtered or ALD film isn't made so, and its structure may differ.", "known_errors": "Such a form is almost never the stable one, and many sites have none. Of about 2,100, 99% lay over the mean of the two neighbouring charges in HSE06, and a neutral H atom by 1.7 to 3.2 eV. In eight small radicals in r²SCAN, each element's largest principal values were on average within 3% of those of PySCF with all electrons. In another, whose spin lies in a p orbital of O, r²SCAN's isotropic part there was 50% too large, and HSE06's 4%. At a Zn with spin in its d shell, the core's term that is left out can exceed the isotropic coupling. In six defects' cells in r²SCAN, four k-points moved the largest isotropic coupling by at most 3%, though in three the gap closed, so a larger cell, which wasn't tried, might not hold the electron so. LAK's and HSE06's values are at r²SCAN's structure, and would differ at their own. No second code has repeated a film.", "lab_check": "Against the largest principal values at ten nuclei, of interstitial Zn in ZnSe, H in CaF₂, muonium in MgO and the radicals ZnH, GaO and InO, HSE06's median miss was 5%, with eight within 30%, which passes our bars of 15% and three quarters. r²SCAN's was 5%, and LAK's 6%. But the only Ga and In among them, in GaO and InO, were 46 and 68% too small in HSE06, 30 and 44% in r²SCAN, and 10 and 12% in LAK. We found no measured coupling of a vacancy, or in a film.", "series": "Hyperfine couplings: added H atoms in amorphous In–Ga–Zn oxide (In:Ga:Zn = 1:1:2)", "cell": {"name": "cell 8, site 130", "atoms_with_no_defect": "In18 Ga18 Zn36 O90", "side_Å": 12.73, "film's_density_g/cm³": 5.67}, "charge": "0", "hydrogen_is": "H on metal", "about_this_form": ["This form is a minimum in r²SCAN, but not in HSE06. Relaxing it in HSE06 in our DFT code led to another structure, with a move of 0.6 Å and a formation energy about 0.1 eV lower. All values here, HSE06's included, are at r²SCAN's structure."], "electrons": "one fewer than O²⁻, OH⁻, H⁻ and H₂ need, as with a neutral H atom or a hole on O", "spin's_spread": {"r²SCAN": 0.04, "LAK": 0.04, "HSE06": 0.035}, "atom_with_the_most_spin_in_its_sphere": {"r²SCAN": "H 162", "LAK": "O 140", "HSE06": "H 162"}, "nuclei,_which_are_any_H_and_the_atoms_with_the_most_spin_or_contact_density": [{"nucleus": "¹H of atom 162", "neighbours_(and_how_many_O_each_metal_has)": "Zn at 1.70 Å (4 O), Ga at 1.96 Å (4 O); nearest O at 2.15 and 2.32 Å", "spin_in_s,_p_and_d": {"r²SCAN": "0.196 0.001 0.000", "LAK": "0.195 0.001 0.000", "HSE06": "0.219 0.000 0.000"}, "isotropic_coupling_MHz": {"HSE06": 839}, "principal_values_MHz": {"HSE06": [836, 839, 843]}}, {"nucleus": "¹⁷O of atom 140", "neighbours_(and_how_many_O_each_metal_has)": "Ga at 1.84 Å (4 O), Zn at 1.92 Å (4 O), Zn at 1.94 Å (4 O); H at 2.15 Å", "from_the_defect_Å": 2.15, "in_the_perfect_film": "Ga at 1.82 Å (4 O), Zn at 1.86 Å (4 O), Zn at 1.91 Å (4 O)", "moved_from_there_Å": 0.26, "spin_in_s,_p_and_d": {"r²SCAN": "0.007 0.188 0.000", "LAK": "0.008 0.201 0.000", "HSE06": "0.008 0.201 0.000"}, "isotropic_coupling_MHz": {"HSE06": -51}, "principal_values_MHz": {"HSE06": [-13, -13, -129]}}, {"nucleus": "¹⁷O of atom 130", "neighbours_(and_how_many_O_each_metal_has)": "Ga at 1.85 Å (4 O), Zn at 2.05 Å (4 O), Zn at 2.07 Å (5 O), In at 2.23 Å (6 O)", "from_the_defect_Å": 2.41, "in_the_perfect_film": "Ga at 1.84 Å (4 O), Zn at 2.01 Å (4 O), Zn at 2.09 Å (5 O), In at 2.26 Å (6 O)", "moved_from_there_Å": 0.12, "spin_in_s,_p_and_d": {"r²SCAN": "0.004 0.082 0.000", "LAK": "0.004 0.085 0.000", "HSE06": "0.004 0.079 0.000"}, "isotropic_coupling_MHz": {"HSE06": -30.9}, "principal_values_MHz": {"HSE06": [-15.3, -15.5, -62.0]}}, {"nucleus": "⁶⁷Zn of atom 60", "neighbours": "O at 1.92, 1.97, 2.05 and 2.05 Å; H at 1.70 Å; nearest metal In at 2.91 Å", "from_the_defect_Å": 1.7, "in_the_perfect_film": "O at 1.86, 2.00, 2.01 and 2.01 Å; nearest metal In at 2.86 Å", "moved_from_there_Å": 0.12, "spin_in_s,_p_and_d": {"r²SCAN": "-0.010 -0.004 0.082", "LAK": "-0.011 -0.007 0.088", "HSE06": "-0.010 -0.002 0.070"}, "isotropic_coupling_MHz": {"HSE06": -47.2}, "principal_values_MHz": {"HSE06": [-32.0, -46.5, -63.0]}}, {"nucleus": "⁶⁹Ga of atom 29", "neighbours": "O at 1.82, 1.85, 1.85 and 1.86 Å; nearest metal Ga at 3.06 Å", "from_the_defect_Å": 2.46, "in_the_perfect_film": "O at 1.83, 1.84, 1.85 and 1.86 Å; nearest metal Ga at 3.05 Å", "moved_from_there_Å": 0.07, "spin_in_s,_p_and_d": {"r²SCAN": "-0.002 -0.003 -0.001", "LAK": "-0.002 -0.004 -0.001", "HSE06": "-0.002 -0.003 -0.001"}, "isotropic_coupling_MHz": {"HSE06": -33.1}, "principal_values_MHz": {"HSE06": [-32.7, -32.9, -33.6]}}, {"nucleus": "⁶⁹Ga of atom 28", "neighbours": "O at 1.84, 1.87, 1.88 and 1.92 Å; H at 1.96 Å; nearest metal Ga at 2.80 Å", "from_the_defect_Å": 1.96, "in_the_perfect_film": "O at 1.81, 1.84, 1.87 and 1.90 Å; nearest metal Ga at 2.77 Å", "moved_from_there_Å": 0.1, "spin_in_s,_p_and_d": {"r²SCAN": "-0.007 -0.003 0.016", "LAK": "-0.007 -0.003 0.015", "HSE06": "-0.008 -0.003 0.017"}, "isotropic_coupling_MHz": {"HSE06": -162}, "principal_values_MHz": {"HSE06": [-147, -166, -172]}}, {"nucleus": "⁶⁷Zn of atom 68", "neighbours": "O at 1.91, 1.94, 1.97 and 2.05 Å; nearest metal Zn at 3.20 Å", "from_the_defect_Å": 2.34, "in_the_perfect_film": "O at 1.90, 1.91, 1.99 and 2.03 Å; nearest metal Ga at 3.22 Å", "moved_from_there_Å": 0.07, "spin_in_s,_p_and_d": {"r²SCAN": "-0.003 -0.003 0.002", "LAK": "-0.003 -0.004 0.002", "HSE06": "-0.003 -0.004 0.002"}, "isotropic_coupling_MHz": {"HSE06": -11.8}, "principal_values_MHz": {"HSE06": [-11.3, -11.6, -12.5]}}], "ESR_pattern's_standard_deviation_mT": {"whole": {"r²SCAN": 15.2, "LAK": 15.1, "HSE06": 16.7}, "without_the_nucleus_that_adds_most": {"r²SCAN": 6.6, "LAK": 6.6, "HSE06": 7.4}}, "run_times": ["r²SCAN single point with spin, and hyperfine couplings, in VASP (163 atoms): 1,985 s on 16 vCPUs (AMD EPYC).", "LAK single point with spin, and hyperfine couplings, in VASP (163 atoms): 1,899 s on 16 vCPUs (Intel Xeon).", "HSE06 single point with spin, and hyperfine couplings, in VASP (163 atoms): 3,872 s on 32 vCPUs (Intel Xeon)."]}